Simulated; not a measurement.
{"series": "Core levels after a step on bare Co(0001): TiCl₄ loses one Cl after another, the first as it arrives from the gas", "what_changes": "the number of ligands already lost", "about": "These values are gathered from the members' own records, and the series may have further members that aren't given here. A pair of members is compared in the methods that have both. The methods disagree on it if two put it in opposite orders, each by more than any stated margin, and it's otherwise too close to tell if one is within that margin. Signs are counted likewise. A percentage is null where the mean size is within the margin. Agreement between methods doesn't show that they're right.", "quantities": [{"quantity": "Ti 2p3/2 binding energy from the Fermi level, in eV", "methods_and_checks": ["Plane-wave PAW DFT in VASP 6.6.1, as the difference of total energies with and without a core hole, corrected on a surface for the hole's periodic images. Each functional takes the same structure, which r²SCAN+rVV10 in our DFT code relaxed, mostly from a learned potential's proposal. Each element's binding energies are tied to one measured line, so the functionals' agreement on their size shows little, and it's their changes between members that test them. The runs have a frozen core, and on our test molecules r²SCAN's 2p shifts of Al, Si, P and S were on average 6 to 7% larger than all-electron PySCF's, by up to 0.6 eV, and some metals' were off by as large a share or more. A small shift whose initial- and final-state parts nearly cancel can be off by a larger one. A member with unlike atoms of an element gives the sort that its note names. Unless the quantity names an element, that atom can be of another element from one member to the next, as the one that binds comes first. Outside metals each face has its own zero, its vacuum level, so a change of binding energy between faces includes that of their potentials, and spectra wouldn't show it as it stands. Members can differ in their site and coverage, and their own records have the known errors."], "members": [{"member": "0", "note": "2p3/2 of Ti in Cl3Ti, bonded to 3 Cl, and to 2 Co of the surface; its own record has a doubt; its sort is unchecked against measurements. The runs are spin-polarised, and for such a Ti cases with and without spin compare poorly.", "r²SCAN": 454.44, "RPBE": 454.68, "PBEsol": 454.73}, {"member": "1", "note": "2p3/2 of Ti in Cl2Ti, bonded to 2 Cl, and to 4 Co of the surface; its own record has a doubt; its sort is unchecked against measurements. The runs are spin-polarised, and for such a Ti cases with and without spin compare poorly.", "r²SCAN": 453.99, "RPBE": 454.2, "PBEsol": 454.25}], "agreement": {"margin": 0.1, "all methods": {"on_each_member's_sign": {"agree": 2, "disagree": 0}, "on_each_pair's_order": {"agree": 1, "disagree": 0}}, "RPBE against r²SCAN": {"on_each_member's_sign": {"agree": 2, "disagree": 0}, "on_each_pair's_order": {"agree": 1, "disagree": 0}, "mean_difference": 0.225, "mean_absolute_difference_as_percent_of_the_mean_size": 0.0, "mean_absolute_difference_in_changes_between_members_as_percent_of_their_mean_size": 6.7}, "PBEsol against r²SCAN": {"on_each_member's_sign": {"agree": 2, "disagree": 0}, "on_each_pair's_order": {"agree": 1, "disagree": 0}, "mean_difference": 0.275, "mean_absolute_difference_as_percent_of_the_mean_size": 0.1, "mean_absolute_difference_in_changes_between_members_as_percent_of_their_mean_size": 6.7}}}, {"quantity": "Cl 2p3/2 binding energy from the Fermi level, in eV", "methods_and_checks": ["Plane-wave PAW DFT in VASP 6.6.1, as the difference of total energies with and without a core hole, corrected on a surface for the hole's periodic images. Each functional takes the same structure, which r²SCAN+rVV10 in our DFT code relaxed, mostly from a learned potential's proposal. Each element's binding energies are tied to one measured line, so the functionals' agreement on their size shows little, and it's their changes between members that test them. The runs have a frozen core, and on our test molecules r²SCAN's 2p shifts of Al, Si, P and S were on average 6 to 7% larger than all-electron PySCF's, by up to 0.6 eV, and some metals' were off by as large a share or more. A small shift whose initial- and final-state parts nearly cancel can be off by a larger one. A member with unlike atoms of an element gives the sort that its note names. Unless the quantity names an element, that atom can be of another element from one member to the next, as the one that binds comes first. Outside metals each face has its own zero, its vacuum level, so a change of binding energy between faces includes that of their potentials, and spectra wouldn't show it as it stands. Members can differ in their site and coverage, and their own records have the known errors."], "members": [{"member": "0", "note": "2p3/2 of Cl, bonded to 3 Co of the surface; its sort is unchecked against measurements", "r²SCAN": 198.63, "RPBE": 198.66, "PBEsol": 198.7}, {"member": "1", "note": "2p3/2 of Cl, bonded to 3 Co of the surface; its sort is unchecked against measurements", "r²SCAN": 198.63, "RPBE": 198.65, "PBEsol": 198.68}], "agreement": {"margin": 0.1, "all methods": {"on_each_member's_sign": {"agree": 2, "disagree": 0}, "on_each_pair's_order": {"agree": 0, "disagree": 0, "too_close_to_tell": 1}}, "RPBE against r²SCAN": {"on_each_member's_sign": {"agree": 2, "disagree": 0}, "on_each_pair's_order": {"agree": 0, "disagree": 0, "too_close_to_tell": 1}, "mean_difference": 0.025, "mean_absolute_difference_as_percent_of_the_mean_size": 0.0, "mean_absolute_difference_in_changes_between_members_as_percent_of_their_mean_size": null}, "PBEsol against r²SCAN": {"on_each_member's_sign": {"agree": 2, "disagree": 0}, "on_each_pair's_order": {"agree": 0, "disagree": 0, "too_close_to_tell": 1}, "mean_difference": 0.06, "mean_absolute_difference_as_percent_of_the_mean_size": 0.0, "mean_absolute_difference_in_changes_between_members_as_percent_of_their_mean_size": null}}}, {"quantity": "shift from the substrate's own line, of a surface atom that the species has changed, in eV", "methods_and_checks": ["Plane-wave PAW DFT in VASP 6.6.1, as the difference of total energies with and without a core hole, corrected on a surface for the hole's periodic images. Each functional takes the same structure, which r²SCAN+rVV10 in our DFT code relaxed, mostly from a learned potential's proposal. Each element's binding energies are tied to one measured line, so the functionals' agreement on their size shows little, and it's their changes between members that test them. The runs have a frozen core, and on our test molecules r²SCAN's 2p shifts of Al, Si, P and S were on average 6 to 7% larger than all-electron PySCF's, by up to 0.6 eV, and some metals' were off by as large a share or more. A small shift whose initial- and final-state parts nearly cancel can be off by a larger one. A member with unlike atoms of an element gives the sort that its note names. Unless the quantity names an element, that atom can be of another element from one member to the next, as the one that binds comes first. Outside metals each face has its own zero, its vacuum level, so a change of binding energy between faces includes that of their potentials, and spectra wouldn't show it as it stands. Members can differ in their site and coverage, and their own records have the known errors."], "members": [{"member": "0", "note": "2p3/2 of surface Co bonded to 9 Co, and to Ti of the species; its own record has a doubt; its sort is unchecked against measurements", "r²SCAN": 0.17, "RPBE": 0.21, "PBEsol": 0.18}, {"member": "1", "note": "2p3/2 of surface Co bonded to 9 Co, and to Ti of the species; its own record has a doubt; its sort is unchecked against measurements", "r²SCAN": 0.09, "RPBE": 0.08, "PBEsol": 0.06}], "agreement": {"margin": 0.1, "all methods": {"on_each_member's_sign": {"agree": 1, "disagree": 0, "too_close_to_tell": 1}, "on_each_pair's_order": {"agree": 0, "disagree": 0, "too_close_to_tell": 1}}, "RPBE against r²SCAN": {"on_each_member's_sign": {"agree": 1, "disagree": 0, "too_close_to_tell": 1}, "on_each_pair's_order": {"agree": 0, "disagree": 0, "too_close_to_tell": 1}, "mean_difference": 0.015, "mean_absolute_difference_as_percent_of_the_mean_size": 19.2, "mean_absolute_difference_in_changes_between_members_as_percent_of_their_mean_size": null}, "PBEsol against r²SCAN": {"on_each_member's_sign": {"agree": 1, "disagree": 0, "too_close_to_tell": 1}, "on_each_pair's_order": {"agree": 0, "disagree": 0, "too_close_to_tell": 1}, "mean_difference": -0.01, "mean_absolute_difference_as_percent_of_the_mean_size": 15.4, "mean_absolute_difference_in_changes_between_members_as_percent_of_their_mean_size": null}}}]}